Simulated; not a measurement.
{"formula": "Cs2NaAlF6", "space_group": "R-3m", "property": "surface energy and band edges", "of": {"face": "(0 1 -1 2)", "termination": "Cs, with F at 0.43 Å beneath it as cut"}, "method": {"name": "r²SCAN on a slab, with HSE06 for the band edges that are marked so", "program": "dft", "known_error": "In our tests on ten faces, ionisation energies were on average 0.4 eV off in HSE06 and 0.8 in r²SCAN, and up to 1.1 and 1.7 too low (MgO), and seven faces' affinities 0.3 and 0.4 eV off on average, and up to 0.9 and 1.2; the surface energy is untested."}, "notes": ["The band edges are the crystal's own, and leave out the face's states in the gap.", "The cut breaks 24.6 Cs–F (3.07 to 3.32 Å) and 3.1 Na–F (2.29 Å) bonds per nm², for the two new faces together.", "The slab is bare and stoichiometric. A learned potential (PET-OMat) chose its cut and starting positions, from which r²SCAN relaxed it, with its middle held. A reconstruction may have been missed.", "The remaining notes are on the crystal's structure and ground state.", "The gap of a halide in r²SCAN is typically 25 to 35% too narrow, by our tests."], "caution": "Some of these results are doubtful; see the notes after them.", "values": {"surface_energy_J_per_m2": 0.31, "ionisation_energy_eV": 6.85, "electron_affinity_eV": -1.13, "ionisation_energy_hse06_eV": 7.93, "electron_affinity_hse06_eV": -1.27, "filled_surface_states_above_valence_top_eV": 0.16, "tensile_surface_stress_averaged_over_directions_N_per_m": 0.3, "outer_atoms_move_out_from_slab_middle_A": {"Cs": -0.25}}, "structure": {"cell": {"a": 6.168, "c": 29.746}, "sites": [["Cs", "6c", 0, 0, 0.128], ["Cs", "6c", 0, 0, 0.2808], ["Na", "6c", 0, 0, 0.402], ["Al", "3a", 0, 0, 0], ["Al", "3b", 0, 0, 0.5], ["F", "18h", 0.1368, 0.8632, 0.4635], ["F", "18h", 0.1411, 0.8589, 0.035]], "relaxed_in": "r²SCAN", "starting_structure": "a measured one from the Crystallography Open Database", "slab": {"atoms": 80, "thickness_A": 20.1, "surface_cell": {"a": 6.17, "b": 10.54, "gamma": 90.0}}}, "ground_state": {"method": "r²SCAN", "program": "dft", "energy_above_hull_meV_per_atom": 0, "magnetic_order": "none"}, "notes_on_the_results": {"notes": ["The slab's lowest empty level lies 1.3 eV below the crystal's conduction band. It isn't counted as a state of the face, since it is bound by under 0.7 eV, if at all, and so probably spreads into the vacuum.", "The gap is wider than any in our tests, so the band edges may be off by more than in those.", "The remaining notes are on the crystal's structure and ground state.", "Learned potentials relaxed some other structures of this formula and put them higher, and DFT didn't calculate them, so one may still be lower."]}, "run_times": {"this_property": ["The learned potential PET-OMat, first guess at the structure, which DFT may not use (20 atoms): 9 s on 4 vCPUs (Intel Xeon).", "The learned potential PET-OMat, screening and relaxations of candidate slabs, 3 runs (at most 128 atoms): from 2.4 min (1 face) to 9.4 min (14 faces) on 16 vCPUs (AMD EPYC), summing to 15 min.", "r²SCAN relaxation in a fixed cell, 6 runs (cell with vacuum): from 29 s (60 atoms, 6 k-points, 4 steps) to 2.1 min (120 atoms, 4 k-points, 7 steps) on 16 vCPUs (AMD EPYC), summing to 6.7 min.", "r²SCAN single point, 16 runs: from 10 s (40 atoms, 20 k-points) to 2.5 min (60 atoms, 81 k-points, cell with vacuum) on 16 vCPUs (AMD EPYC), summing to 13 min.", "r²SCAN single point, 2 runs (20 atoms, 40 k-points): 12 to 17 s each on 4 vCPUs (AMD EPYC).", "r²SCAN single point with band energies, 3 runs (bands at 14 k-points, cell with vacuum): from 62 s (80 atoms, 8 k-points) to 3.1 min (120 atoms, 4 k-points) on 16 vCPUs (AMD EPYC), summing to 6.8 min.", "r²SCAN single point with band energies (20 atoms, 25 k-points, bands at 1 k-point): 9 s on 4 vCPUs (AMD EPYC).", "HSE06 single point with band energies (20 atoms, 25 k-points, bands at 1 k-point): 13 s on 16 vCPUs (AMD EPYC).", "HSE06 single point, 3 runs (cell with vacuum): from 69 s (60 atoms, 4 k-points) to 1.9 min (80 atoms, 4 k-points) on 16 vCPUs (AMD EPYC), summing to 4.4 min.", "Together these used 12 vCPU-hours.", "These runs were for 4 cuts of its faces together."]}}